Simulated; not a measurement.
{"formula": "Na2Pt(BO3)2", "space_group": "R-3", "property": "refractive index and optical absorption", "method": {"name": "r²SCAN by independent particles, moved to HSE06's gap, without excitons, local fields, phonons or spin–orbit coupling", "program": "dft", "known_error": "In our tests on 54 crystals with direct gaps over 1.2 eV, it missed the refractive index measured below the gap by 3% on average, while Abbe numbers were about a quarter too high, and absorption near the edge was often only half the measured."}, "notes": ["If p, d or f levels of Pt form a band edge, spin–orbit coupling mixes them, which can brighten a weak or forbidden transition, though not one that parity forbids, and can shrink the spread between polarisations.", "If this gap lies between the filled and the empty d levels of Pt, excitations within that shell can absorb light far below it.", "The onsets share the error of HSE06's gap. We have no test on such crystals, and in our tests on nine compounds of Pd, Pt or Ir without moments, none an oxide, fluoride or chloride, HSE06 missed the measured gap by 0.3 eV on average, either way.", "Coordinates of k are in the reciprocal axes of the conventional cell.", "The remaining notes are on the crystal's structure and ground state.", "In our tests on compounds of Rh, Ir, Pd, Pt or Au with oxygen or a halogen, the gap in r²SCAN was typically 30 to 50% narrower than HSE06's, which may itself be too wide."], "structure": {"cell": {"a": 4.885, "c": 16.324}, "sites": [["Na", "6c", 0, 0, 0.1879], ["Pt", "3a", 0, 0, 0], ["B", "6c", 0, 0, 0.4009], ["O", "18f", 0.0313, 0.4104, 0.2603]], "relaxed_in": "r²SCAN", "starting_structure": "a calculated one, made by putting other elements into a structure from the Materials Project or the Crystallography Open Database and relaxing it with the learned potential PET-OMat"}, "values": {"refractive_index_at_long_wavelengths": 1.97, "electronic_permittivity": 3.87, "refractive_index_at_589_nm": 2.03, "refractive_index_at_589_nm_by_polarisation": {"across c": 2.11, "along c": 1.87}, "birefringence_at_long_wavelengths": 0.198, "birefringence_at_589_nm": 0.235, "abbe_number": 19, "onset_of_direct_absorption_at_1_per_μm_eV": 4.06, "onset_above_band_gap_eV": 0.15, "onset_of_direct_absorption_at_10_per_μm_eV": 4.23, "direct_absorption_at_589_nm_per_μm": 0, "efficiency_of_an_ideal_solar_cell_0.5_μm_thick_by_direct_absorption_percent": 0.0}, "ground_state": {"method": "r²SCAN", "program": "dft", "energy_above_hull_meV_per_atom": 11, "magnetic_order": "none"}, "notes_on_the_results": {"notes": ["Every transition is moved up by 1.29 eV, which makes the least direct gap 3.91 eV, as in HSE06. That is also its band gap.", "The transition across r²SCAN's least direct gap, at the zone-boundary point k = (0, 0.5, 1), is forbidden or nearly so: its Kane energy 2|p|²/m is under 0.01 eV. The first transition at that point whose mean Kane energy is 1 eV or more lies 2.37 eV higher.", "Some polarisation reaches 1 per μm at 4.04 eV, and at 4.16 eV all of them do, a spread of 0.12 eV. By axis, it is first reached at 4.04 eV across c and 4.16 eV along c.", "Up to 11 eV, the mean ε₂, smoothed by 0.1 eV, has peaks of 4.9 at 4.6 eV, 5.5 at 6.1 eV, 4.0 at 7.1 eV and 3.1 at 10.3 eV."]}, "run_times": {"this_property": ["HSE06 single point with band energies (11 atoms, 98 k-points, bands at 2 k-points): 7 s on 16 vCPUs (AMD EPYC).", "r²SCAN single point with independent-particle optics (11 atoms, 196 k-points, 72 bands, k·p interpolation between the k-points): 40 s on 4 vCPUs (Intel Xeon).", "r²SCAN single point with independent-particle optics (11 atoms, 196 k-points, 1 k-point for the optics, 22 empty bands): 7 s on 4 vCPUs (AMD EPYC).", "Together these used 5.0 vCPU-minutes."]}}